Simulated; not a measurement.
{"formula": "Cu2Zn8Ga", "space_group": "C2/m", "property": "optical response and colour of a metal", "method": {"name": "r²SCAN", "program": "dft", "known_error": "In our tests on 21 metals, its reflectance near 633 nm missed the measured one by 4 percentage points in the median, but by 19 to 28 in copper, TiN and AuAl₂, and in an earlier test by 38 in VN."}, "notes": ["The spectrum is that of independent particles, without local fields or spin–orbit coupling. The free electrons' damping isn't calculated, but taken as 0.1 eV. The transitions between bands are smeared by 0.1 eV, and their lifetimes, which would smooth peaks and dips, are left out.", "A reflectance is a flat surface's at normal incidence, and the colour is that of its mirror reflection in daylight. They and ε are means over polarisations. The film is free-standing and has that mean ε, and the sunlight is AM1.5G. The sphere is far smaller than the wavelength, and a value for a range is a mean over photon energy.", "The lowest plasmon is taken as the first energy at which ε₁ rises through zero with an ε₂ under 2, or under 5 if that zero is sharp. The strongest peak of energy loss can lie far higher. Over 8 eV ε₁ often grazes zero, so the plasmon can be many eV wide, and another zero could have counted. Its energy hasn't been tested against measurement."], "values": {"unscreened_plasma_energy_of_free_electrons_eV": 6.42, "least_unscreened_plasma_energy_over_polarisations_eV": 6.18, "polarisation_of_plasmon_and_onset": "none, as they are those of the mean ε", "lowest_plasmon_eV": 12.89, "interband_onset_eV": null, "reflectance_percent": {"450 nm": 80, "550 nm": 79, "633 nm": 75, "650 nm": 74}, "permittivity_at_633_nm": {"ε1": -22, "ε2": 44}, "interband_ε2": {"0.5 eV": 77, "0.75 eV": 51, "1 eV": 70, "1.25 eV": 63, "1.5 eV": 47, "2 eV": 42, "3 eV": 11, "5 eV": 3.1}, "plasmonic_quality_−ε1/ε2_at_633_nm": 0.51, "colour_CIELAB": {"L*": 91, "a*": -2, "b*": -1, "C*": 2}, "sunlight_absorbed_by_an_opaque_piece_percent": 24, "daylight_through_a_10_nm_film_percent": 9, "width_of_hyperbolic_range_eV": 0.0, "absorption_of_a_small_sphere_in_water_um2_per_um3": {"400 to 700 nm": 6.3, "700 to 1350 nm": 2.5}, "mean_interband_ε2_from_800_to_2500_nm": 60}, "structure": {"cell": {"a": 6.332, "b": 11.645, "c": 4.694, "beta": 110.97}, "sites": [["Cu", "4g", 0, 0.2988, 0], ["Zn", "4h", 0, 0.2276, 0.5], ["Zn", "4i", 0.4193, 0, 0.7218], ["Zn", "8j", 0.2108, 0.1152, 0.1744], ["Ga", "2c", 0, 0, 0.5]], "relaxed_in": "r²SCAN", "starting_structure": "a calculated one from the Alexandria database"}, "ground_state": {"method": "r²SCAN", "program": "dft", "energy_above_hull_meV_per_atom": 121, "magnetic_order": "none"}, "notes_on_the_results": {"notes": ["The free electrons' plasma energy is 6.42 eV (6.6 along b, 6.4 nearly perpendicular to the bc plane and 6.2 at 7° from c). With the transitions between bands, the lowest plasmon lies at 12.89 eV, where the mean ε₁ rises through zero and ε₂, with the free electrons' part, is 0.77.", "Up to 8 eV, the mean ε₂ of the transitions between bands has a local peak of 76 at 1.1 eV. It is already over 1 at 0.3 eV, the lowest energy that is looked at, so no onset is given. A clear window, in which it stays under 1 just above the plasmon, is looked for only where the plasmon lies under 5 eV.", "At 633 nm, by axis, ε is −34 + 37i at 32° from c, −26 + 47i at 11° from a and −6.5 + 47i along b. Depending on the polarisation, the reflectance runs from 68 to 80%, a contrast of 11 points by the unrounded values.", "The absorption of a small sphere of it in water has no strong, clear peak between 0.5 and 5 eV, but rises to 97 μm² per μm³ by 5 eV. The sphere's plasmon needs ε₁ near −3.5 and a small ε₂.", "From 0.78 eV to 1.07 eV, ε₁ is negative for one polarisation and positive for another. But to count as hyperbolic it has to be larger in size than ε₂ in both, and no such range is 0.05 eV wide. Within that stretch it comes nearest at 0.92 eV, where ε is −35 + 42i along b and 24 + 94i nearly perpendicular to the ab plane."]}, "run_times": {"this_property": ["r²SCAN single point with independent-particle optics (11 atoms, 384 k-points, 125 bands, k·p interpolation between the k-points): 84 s on 16 vCPUs (Intel Xeon)."]}}